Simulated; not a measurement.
{"formula": "Y2RuSi2", "space_group": "P4/mbm", "property": "Mössbauer parameters", "of": {"nucleus": "99Ru"}, "method": {"name": "r²SCAN", "program": "dft", "known_error": "In our tests its isomer shifts missed 11 measured ones by 0.06 mm/s on average, of a range of 1.9."}, "notes": ["The parameters are for atoms at rest. Velocities are for the γ ray of 89.4 keV. The coupling is eQVzz, for the excited level's tabulated quadrupole moment Q of +231 mb (Stone, IAEA, INDC(NDS)-0833, 2021).", "The isomer shift is against Ru metal, from the density at the nucleus by a straight line that is fitted to the measured shifts of 11 sites. Four of those are complex ions, which we calculated in salts of our own choice. We haven't compared this nucleus's calculated couplings with measured ones."], "values": {"sites": {"Ru": {"isomer_shift_mm_per_s": -0.38, "quadrupole_coupling_mm_per_s": 0.57, "Vzz_1e21_V_per_m2": 7.39, "asymmetry": 0, "Vzz_axis": "along c"}}}, "structure": {"cell": {"a": 6.664, "c": 4.308}, "sites": [["Y", "4g", 0.1762, 0.6762, 0], ["Ru", "2b", 0, 0, 0.5], ["Si", "4h", 0.3697, 0.8697, 0.5]], "relaxed_in": "r²SCAN", "starting_structure": "a calculated one from the Alexandria database"}, "ground_state": {"method": "r²SCAN", "program": "dft", "energy_above_hull_meV_per_atom": 110, "magnetic_order": "none"}, "notes_on_the_results": {"notes": ["By Löwdin's projections, Ru's d orbitals hold 7.46 electrons, and dxy + dx²−y² − (dxz + dyz)/2 − dz² is −0.27, with z along the axis of Vzz. These counts move charge from anions to cations, so they compare only between sites with like neighbours, and to about 0.03 electron. A positive imbalance makes Vzz more positive, but uneven p orbitals, which aren't counted, often outweigh it.", "The remaining notes are on the crystal's structure and ground state.", "The crystal lies 110 meV per atom above another structure of this formula, one built by analogy with a form of Y₂RuGe₂, in space group C2/m."]}, "run_times": {"this_property": ["r²SCAN single point with electric field gradients (10 atoms, 2,106 k-points): 17 s on 16 vCPUs (Intel Xeon).", "r²SCAN single point with electric field gradients (10 atoms, 980 k-points): 28 s on 4 vCPUs (Intel Xeon).", "r²SCAN single point (10 atoms, 448 k-points): 37 s on 4 vCPUs (Intel Xeon).", "Together these used 8.9 vCPU-minutes."]}}